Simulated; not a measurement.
{"formula": "CoMnO3", "space_group": "R-3", "property": "quasiparticle band gap", "method": {"name": "G₀W₀ from r²SCAN, without phonons or spin–orbit coupling, but for the values that name the coupling", "program": "VASP 6.6.1", "known_error": "In our tests on 16 magnetic insulators of 3d metals, G₀W₀ from r²SCAN missed the measured gap, mostly an optical one, by 0.35 eV on average and by 1.1 at worst, and was usually too narrow."}, "notes": ["The least direct gap is taken within one spin.", "VASP gives the quasiparticle levels, in the ground state's magnetic order, and our own scripts extrapolate them in k-points and basis and interpolate them between k-points.", "Coordinates of k are in the reciprocal axes of the conventional cell.", "The remaining notes are on the crystal's structure and ground state.", "r²SCAN+U can choose the wrong magnetic order, or give one to a crystal that really has none."], "caution": "Some of these results are doubtful; see the notes after them.", "structure": {"cell": {"a": 4.942, "c": 13.746}, "sites": [["Co", "6c", 0, 0, 0.139], ["Mn", "6c", 0, 0, 0.3421], ["O", "18f", 0.0167, 0.3729, 0.9229]], "relaxed_in": "r²SCAN+U (U = 2.3 eV on Co and 1.7 eV on Mn)", "starting_structure": "a calculated one from the Materials Project"}, "values": {"band_gap_eV": 1.17, "gap_type": "indirect, but nearly direct", "valence_top_at": "near k = (0.56, −0.33, 0.56)", "conduction_bottom_at": "near k = (0.31, 0.36, 0.56)", "least_direct_gap_eV": 1.2, "least_direct_gap_at": "near k = (0.65, −0.35, 0.44)", "numerical_error_eV": 0.08, "band_gap_with_spin_orbit_eV": 1.18, "band_gap_in_r²SCAN_eV": 0.68, "distance_between_the_two_spins'_valence_tops_eV": 1.12, "distance_between_the_two_spins'_conduction_bottoms_eV": 0.34, "quasiparticle_weight_at_valence_top": 0.6, "quasiparticle_weight_at_conduction_bottom": 0.63}, "ground_state": {"method": "r²SCAN+U", "program": "our DFT code", "energy_above_hull_meV_per_atom": 0, "band_gap_eV": 1.51, "magnetic_order": "ferrimagnetic"}, "notes_on_the_results": {"notes": ["The d orbitals of Co and Mn are filled as in the ground state, but neither r²SCAN nor G₀W₀ has a U.", "At their nearest, the two edges' k-points lie 0.19 Å⁻¹ apart.", "Both edges belong to the spin of the negative moments.", "Other k-points, in another valley or along a flat band, lie so near an edge in energy that whether the gap is direct is too close to tell.", "The valence top of the spin of the negative moments lies 1.12 eV above the other spin's, and the conduction bottom of the spin of the negative moments lies 0.34 eV below the other spin's. The two bottoms lie 0.89 eV apart in r²SCAN+U and 0.58 eV apart in r²SCAN.", "By their charge within the atoms' spheres, at the nearest k-points that were calculated, the states at the top are 76% Co d and 11% O p, and those at the bottom 42% Co d and 38% Mn d. Those at the other spin's bottom are 74% Mn d. In these runs r²SCAN's own gap is 0.68 eV. The electrons' permittivity ε∞, in the RPA on r²SCAN's orbitals, is 9.5 on the finest mesh, and 10.2 on the one before. The quasiparticles' weights Z are 0.60 at the top and 0.63 at the bottom.", "Convergence: meshes of 8 and 16 k-points, with the screening and the empty bands cut off at 100 eV, put the two edge states 1.39 eV apart. Extrapolating the mesh changes that by 0.00 eV, and extrapolating the basis by −0.22 eV. These steps are numerical, and only their sum is G₀W₀'s gap. The basis's effect was found on a coarse mesh, with cutoffs of up to 400 eV, and carried to these states by a fit on their orbitals. The gap's numerical error is about ±0.08 eV, mostly from the basis. The error of the conduction bottoms' distance is about ±0.08 eV.", "With spin–orbit coupling and the spins along c, the gap is 1.18 eV and the two spins' conduction bottoms lie 0.35 eV apart. The shifts are those of like states in self-consistent r²SCAN+U, at the edges' k-points and others near them in energy. That run has a U of 4 eV, starts from the collinear filling of the d orbitals, and tries no other.", "With a weight Z as low as 0.60 the one-step correction is unreliable, which the numerical error doesn't cover."]}, "run_times": {"this_property": ["Our DFT code, r²SCAN+U single point with band energies (10 atoms, 432 k-points, bands at 2 k-points, spin-polarised): 16 s on 4 vCPUs (AMD EPYC)."]}}